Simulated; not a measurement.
{"material": "amorphous Zn₅₇Sn₄₃ oxide", "family": "amorphous oxide semiconductors", "design": {"base": "Zn", "second": "Sn", "second_percent": 43, "third": null, "third_percent": 0, "fourth": null, "fourth_percent": 0}, "nominal_atomic_percent": {"O": 58.85, "Sn": 17.7, "Zn": 23.46}, "method": "One cell of this glass, which learned potentials quenched from the melt and DFT then relaxed. One cell's values scatter about the glass's. Springs kept the hot anions from pairing. So fast a quench leaves more disorder than a real glass has, and the composition may really crystallise or unmix. VASP then calculated the cells in r²SCAN+rVV10 at one k-point, without spin. A cell counts as relaxed if no force is over 0.15 eV/Å. A learned potential proposes how the ions follow a strain or a field, and directions in which it slides are pinned. That can leave one cell's modulus a fifth too high. The moduli are Voigt's averages, an upper bound. Neighbours are counted within 1.32 times the cation's usual distance to its three nearest anions, and their means are over the cations. The mean bond length averages each kind of bond's median. The formation energy is from the elements' crystals and molecules, whose runs had their own cutoff and k-meshes, with no correction. The electrons' responses are plain r²SCAN's. ε∞ is from our DFT code, by perturbation theory on a 3×3×3 mesh, with the cells as VASP had relaxed them. The ions' part of κ is VASP's, with Born charges from a finite field at one k-point. The spectrum is VASP's, of independent electrons on a 3×3×3 mesh, with the empty bands raised by HSE06's shift. Tauc's line is fitted where α is 30,000 to 200,000 per cm, and no gap is given where it ends well below the cells' lowest transitions. The index is at 633 nm, from our DFT code's ε∞, with that spectrum's dispersion.", "check_against_measurements": {"summary": "Against measurements on dense films and bulk glasses of oxides and oxynitrides, this method's mean error, and its root-mean-square error in a change, were: density 1% low and 5% (45 cases); Young's modulus 18% low and 21% (29 cases); index 1% high and 3% (34 cases); dielectric constant κ 3% low and 37% (76 cases); Tauc gap 13% low and 23% (31 cases, and 1 with no value). Over amorphous materials of all sorts, they were 1% high and 2% for 50 bond lengths, and 1% high and 13% for 53 coordination numbers. No formation energy or thermal conductivity was compared. Those cases had ε∞ from VASP's finite field at one k-point, so the index and κ with our DFT code's ε∞ haven't been compared with measurements.", "properties": {"density": {"bar": "met", "least_change_taken_as_resolved": "12%"}, "Young's modulus": {"bar": "missed, with an error in a change of 21% (23% among films), against a bar of 11% and 64% for predicting no change", "least_change_taken_as_resolved": "26%"}, "refractive index": {"bar": "missed, with an error in a change of 4.1% among films, against a bar of 3.5% and 19% for predicting no change", "least_change_taken_as_resolved": "7%"}, "dielectric constant κ": {"bar": "missed, with an error in a change of 37% (45% among films), against a bar of 15% and 90% for predicting no change", "least_change_taken_as_resolved": "57%"}, "mean bond length": {"bar": "missed, with an error in a change of 2.7% among films, against a bar of 2% and 22% for predicting no change", "least_change_taken_as_resolved": "4%"}, "mean coordination number": {"bar": "missed, with an error in a change of 13% (15% among films), against a bar of 10% and 69% for predicting no change", "least_change_taken_as_resolved": "17%"}}}, "atoms_in_the_cell": {"O": 60, "Sn": 18, "Zn": 24}, "density_g_per_cm3": 6.296, "youngs_modulus_gpa": 113.392, "mean_coordination": 5.024, "mean_bond_length_angstrom": 2.032, "formation_energy_ev_per_atom": -1.695, "static_dielectric_constant": 15.9, "refractive_index": 2.149, "bulk_modulus_gpa": 124.163, "shear_modulus_gpa": 42.066, "electronic_dielectric_constant": 4.363, "hse06_gap_between_levels_at_gamma_ev": 2.338, "failures": [], "structure_from_the_learned_potential": {"cubic_cell_side_angstrom": 10.74, "positions_angstrom": {"O": [[9.413, 2.46, 1.575], [9.673, 5.9, 5.181], [5.776, 9.391, 3.604], [6.992, 7.548, 5.581], [5.141, 2.166, 5.755], [8.323, 7.67, 0.204], [1.25, 7.386, 4.016], [2.041, 5.476, 5.88], [1.091, 4.618, 0.117], [10.039, 0.704, 4.212], [6.666, 4.159, 1.593], [5.46, 1.534, 8.63], [1.312, 2.275, 2.061], [5.047, 9.322, 9.368], [8.228, 5.441, 7.598], [9.288, 8.378, 3.365], [10.045, 8.615, 6.221], [4.031, 4.239, 3.692], [2.971, 0.4, 7.298], [0.24, 6.347, 8.019], [3.302, 6.179, 1.99], [9.513, 5.466, 2.136], [4.56, 7.288, 7.118], [3.508, 3.931, 7.87], [4.969, 10.029, 6.155], [10.305, 3.232, 6.236], [5.626, 6.495, 0.858], [4.44, 0.655, 0.841], [10.636, 0.486, 7.393], [2.978, 6.428, 9.479], [8.793, 5.259, 10.264], [2.057, 9.598, 9.714], [5.731, 4.924, 6.407], [8.047, 10.359, 9.376], [3.699, 8.888, 1.796], [4.01, 1.196, 3.379], [1.331, 10.349, 1.792], [7.058, 6.917, 2.83], [7.569, 3.975, 4.277], [9.367, 10.34, 1.244], [3.996, 3.748, 0.327], [6.428, 9.329, 1.152], [8.753, 2.475, 9.351], [6.853, 1.504, 0.75], [1.153, 2.737, 8.302], [1.203, 4.52, 3.299], [6.255, 6.749, 9.192], [2.092, 2.184, 5.264], [0.042, 0.629, 10.123], [10.364, 8.643, 9.196], [2.654, 9.846, 4.739], [7.04, 1.225, 3.518], [2.019, 8.02, 6.847], [0.681, 7.659, 0.948], [2.832, 1.633, 10.008], [5.926, 3.981, 9.334], [4.119, 7.224, 4.265], [8.009, 8.099, 8.151], [8.041, 10.489, 6.133], [7.51, 2.829, 6.852]], "Sn": [[9.347, 6.784, 9.093], [0.322, 9.505, 0.231], [2.633, 5.811, 3.86], [6.495, 6.639, 7.223], [9.207, 9.765, 7.714], [8.663, 4.278, 5.913], [1.582, 0.756, 8.704], [0.114, 3.948, 1.682], [5.194, 2.252, 10.475], [0.466, 6.954, 6.038], [6.825, 8.672, 9.92], [5.178, 7.735, 2.458], [8.735, 1.086, 10.713], [3.666, 8.473, 5.805], [5.65, 0.287, 2.415], [7.675, 5.846, 1.184], [3.622, 0.823, 5.343], [5.42, 3.217, 7.478]], "Zn": [[7.816, 4.081, 9.105], [6.661, 9.403, 5.325], [3.773, 9.547, 0.021], [1.721, 7.832, 8.767], [10.617, 0.896, 2.449], [4.723, 10.613, 8.049], [2.567, 2.865, 3.437], [8.164, 8.918, 1.931], [10.572, 7.067, 2.619], [2.18, 9.094, 3.012], [9.57, 9.724, 4.707], [2.063, 6.288, 0.49], [2.343, 3.58, 9.734], [4.746, 4.719, 1.826], [8.281, 6.938, 4.315], [4.787, 5.711, 9.966], [7.695, 2.827, 2.566], [10.006, 2.447, 8.005], [7.216, 1.471, 5.457], [5.668, 4.014, 4.635], [1.822, 3.614, 6.657], [0.274, 1.472, 5.57], [3.316, 5.852, 7.534], [2.518, 1.11, 1.128]]}}, "structure_relaxed_by_dft": {"cubic_cell_side_angstrom": 10.716, "positions_angstrom": {"O": [[9.382, 2.457, 1.569], [9.667, 5.888, 5.18], [5.75, 9.381, 3.593], [6.984, 7.525, 5.564], [5.142, 2.17, 5.739], [8.316, 7.65, 0.206], [1.248, 7.377, 4.007], [2.043, 5.471, 5.869], [1.073, 4.62, 0.104], [9.999, 0.725, 4.198], [6.65, 4.143, 1.601], [5.459, 1.521, 8.606], [1.309, 2.272, 2.037], [5.04, 9.299, 9.345], [8.221, 5.427, 7.596], [9.283, 8.36, 3.363], [10.036, 8.603, 6.21], [4.023, 4.236, 3.697], [2.96, 0.399, 7.275], [0.252, 6.331, 8.004], [3.288, 6.167, 1.986], [9.483, 5.442, 2.147], [4.559, 7.291, 7.108], [3.5, 3.92, 7.849], [4.968, 10.022, 6.13], [10.293, 3.227, 6.206], [5.61, 6.481, 0.856], [4.414, 0.632, 0.84], [10.606, 0.486, 7.374], [2.975, 6.405, 9.451], [8.788, 5.235, 10.259], [2.047, 9.578, 9.691], [5.727, 4.915, 6.401], [8.026, 10.334, 9.359], [3.676, 8.858, 1.789], [4.015, 1.218, 3.37], [1.318, 10.317, 1.789], [7.051, 6.918, 2.819], [7.565, 4.001, 4.269], [9.334, 10.313, 1.244], [3.971, 3.731, 0.352], [6.409, 9.3, 1.149], [8.732, 2.469, 9.336], [6.815, 1.489, 0.745], [1.134, 2.737, 8.286], [1.192, 4.515, 3.289], [6.247, 6.724, 9.182], [2.095, 2.188, 5.246], [0.038, 0.632, 10.1], [10.339, 8.626, 9.172], [2.651, 9.838, 4.717], [7.023, 1.232, 3.52], [2.019, 8.021, 6.829], [0.655, 7.628, 0.929], [2.844, 1.638, 9.969], [5.895, 3.97, 9.325], [4.115, 7.209, 4.255], [7.991, 8.077, 8.129], [8.027, 10.463, 6.127], [7.508, 2.823, 6.843]], "Sn": [[9.333, 6.76, 9.081], [0.306, 9.481, 0.229], [2.628, 5.795, 3.854], [6.485, 6.631, 7.212], [9.184, 9.74, 7.699], [8.651, 4.278, 5.913], [1.574, 0.762, 8.68], [0.109, 3.939, 1.671], [5.146, 2.23, 10.448], [0.472, 6.945, 6.027], [6.812, 8.647, 9.902], [5.165, 7.721, 2.452], [8.702, 1.086, 10.698], [3.666, 8.468, 5.786], [5.645, 0.295, 2.399], [7.656, 5.83, 1.183], [3.619, 0.83, 5.329], [5.412, 3.207, 7.465]], "Zn": [[7.786, 4.071, 9.105], [6.663, 9.378, 5.297], [3.75, 9.508, 0.011], [1.72, 7.814, 8.743], [10.586, 0.897, 2.438], [4.713, 10.582, 8.023], [2.576, 2.849, 3.407], [8.144, 8.886, 1.939], [10.55, 7.037, 2.618], [2.158, 9.056, 3.006], [9.575, 9.709, 4.693], [2.059, 6.282, 0.484], [2.328, 3.594, 9.704], [4.737, 4.708, 1.835], [8.273, 6.906, 4.304], [4.769, 5.678, 9.951], [7.692, 2.833, 2.589], [9.96, 2.428, 7.968], [7.218, 1.451, 5.457], [5.662, 3.99, 4.628], [1.797, 3.612, 6.642], [0.291, 1.464, 5.553], [3.321, 5.84, 7.502], [2.497, 1.087, 1.108]]}}, "run_times": ["melt and quench on the learned potential PET-MAD-S 1.6 (100 atoms): 2,194 s on 16 vCPUs (Intel Xeon).", "r²SCAN response to a field in our DFT code, 4 runs (100 to 102 atoms): 27 to 34 s each on one H100."]}